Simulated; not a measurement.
{"formula": "CoPaTe2", "space_group": "R3m", "property": "relaxed structure and formation energy", "method": {"name": "r²SCAN+rVV10", "program": "dft", "known_error": "On compounds of Pa to Cm in our tests, with or without rVV10, it missed over 50 measured formation enthalpies by 0.07 to 0.08 eV per atom and 147 volumes by 2.2% on average. Its competing phases and elements may have used any of our builds. Put on one zero, their energies agreed within 0.13 meV per atom in nine of ten, but about one magnetic run in fifty ended in another state."}, "notes": ["A learned potential took the relaxation's first steps, and DFT finished it. No distortion of lower symmetry was looked for, except any that an order of spins or orbitals brings, so the crystal may be unstable against one.", "The values with spin–orbit coupling rest on a further run, with no atom moved and the spins started along c. All the others leave it out. With Pa to Cm we haven't tested the coupling's effect on the formation energy against measurement, and it can differ much between functionals and between programs.", "The hull is built from a list of measured and predicted phases of these elements, in the same method. Most of those were relaxed by a learned potential and then loosely by DFT, which in a few left the potential's cell as it was.", "In our tests the cohesive energies of 22 transition metals missed by 0.4 eV per atom on average, and a compound carries its elements' errors in proportion.", "In our tests the cohesive energies of Th to Cm missed by up to 1 eV per atom.", "A label such as Te1 counts that element's sites, in the structure's order.", "Our list of phases has no other structure of this formula, so none was compared.", "Few compounds of Pa have been made, so a missing competing phase is likelier than usual.", "A partly filled 5f shell has several states in r²SCAN, and a calculation can end in one that is up to 0.1 eV per atom above the lowest, with another gap and another ranking of the magnetic orders.", "The moments on protactinium are the spins alone, without the orbital moment, which opposes the spin and is usually as large or larger. The real moments on protactinium, and their order, may be quite different, or they may vanish.", "Protactinium has no stable isotope, so this crystal is radioactive.", "r²SCAN's large moments can open a gap in a chalcogenide or pnictide of Fe, Co or Ni that is really a metal, as FeSe is, though a real gap may also be over twice as wide.", "r²SCAN+rVV10 can choose the wrong magnetic order, or give one to a crystal that really has none.", "r²SCAN puts the magnetic metals Cr, Fe and Co too low in energy beside many of their compounds, so this crystal's energy above the hull may be too high."], "values": {"formation_energy_eV_per_atom": -0.632, "energy_above_hull_meV_per_atom": 151, "cohesive_energy_eV_per_atom": 4.85, "band_gap_eV": 0.51, "gap_is_direct": false, "least_direct_gap_eV": 0.58, "density_g_per_cm3": 7.97, "volume_Å3_per_atom": 28.41, "magnetic_order": "ferrimagnetic", "kind_of_order_is_decided_in_this_method": true, "net_moment_μB_per_formula_unit": 0.0, "formation_energy_with_spin_orbit_eV_per_atom": -0.644, "band_gap_with_spin_orbit_eV": 0.45, "dimensions_of_bonding": 2, "is_polar": true, "nearest_neighbours_Å": {"Co–Te": 2.63, "Co–Pa": 2.65}, "neighbours": {"Co": "4 Te (1 at 2.63 and 3 at 2.74 Å) and 3 Pa at 2.65 Å [CoTe₄ tetrahedron, angles 105 to 114°]", "Pa": "3 Co at 2.65 Å and 6 Te (3 at 3.06 and 3 at 3.19 Å)", "Te1": "1 Co at 2.63 Å and 3 Pa at 3.06 Å", "Te2": "3 Co at 2.74 Å and 3 Pa at 3.19 Å"}, "lowest_mixture_of_other_formulas": [{"formula": "PaTe2", "space_group": "Immm", "share_of_atoms": 0.75, "formation_energy_eV_per_atom": -1.044, "structure_is_by_analogy": true}, {"formula": "Co", "share_of_atoms": 0.25}], "energy_above_that_mixture_meV_per_atom": 151}, "structure": {"cell": {"a": 4.339, "c": 20.913}, "sites": [["Co", "3a", 0, 0, 0], ["Pa", "3a", 0, 0, 0.3749], ["Te", "3a", 0, 0, 0.1258], ["Te", "3a", 0, 0, 0.6134]], "relaxed_in": "r²SCAN+rVV10", "before_relaxation": {"source": "a calculated one from the Alexandria database", "space_group": "R3m", "cell": {"a": 4.364, "c": 22.045}, "sites": [["Co", "3a", 0, 0, 0], ["Pa", "3a", 0, 0, 0.3721], ["Te", "3a", 0, 0, 0.1189], ["Te", "3a", 0, 0, 0.6151]]}}, "notes_on_the_results": {"notes": ["Through its 4 Te, Co shares faces with 3 Pa, and corners with 6 Co (Co–Te–Co 105°) and 3 Pa. Through its 6 Te, Pa shares faces with 3 Co, edges with 6 Pa, and corners with 3 Co.", "The strongest bonds, judged by their lengths, form layers, and the shortest contact between those is Te–Te at 4.09 Å.", "The formation energy is relative to ferromagnetic fcc Co (lower in r²SCAN+rVV10 than its usual form), tetragonal Pa and trigonal Te.", "The band gap is indirect, from a point near k = (0.07, 0.07, 1.5) to a point near k = (0, 0.29, 1.31). Both edges of the gap belong to the spin of the negative moments. The least direct gap within one spin lies at a point near k = (0, 0.24, 1.33). Here k is in the reciprocal axes of the conventional cell.", "Spin–orbit coupling changes the gap by at most a third, and on average narrows the direct gaps by under a third of the least one, so the bands are taken not to be inverted by it."]}, "run_times": {"relaxation_and_ground_state": ["The learned potential PET-OMat, first guess at the structure, which DFT may not use (4 atoms): 12 s on 4 vCPUs (Intel Xeon).", "r²SCAN+rVV10 single point, 4 runs (spin-polarised): from 21 s (4 atoms, 256 k-points, light settings) to 47 s (4 atoms, 108 k-points) on 4 vCPUs (AMD EPYC), summing to 2.0 min.", "r²SCAN+rVV10 single point (8 atoms, 128 k-points, spin-polarised, light settings): 36 s on 16 vCPUs (AMD EPYC).", "r²SCAN+rVV10 relaxation, 3 runs (4 atoms): from 10 s (392 k-points, 2 steps) to 36 s (196 k-points, spin-polarised, 8 steps) on 4 vCPUs (AMD EPYC), summing to 57 s.", "r²SCAN+rVV10 relaxation, 2 runs (spin-polarised): 15 s (4 atoms, 392 k-points, 2 steps) and 24 s (8 atoms, 196 k-points, 6 steps) on 16 vCPUs (AMD EPYC).", "r²SCAN+rVV10 single point, 11 runs: from 6 s (4 atoms, 108 k-points, light settings) to 18 s (8 atoms, 64 k-points, spin-polarised, light settings) on 4 vCPUs (AMD EPYC), summing to 2.2 min.", "r²SCAN+rVV10 single point (8 atoms, 128 k-points, spin-polarised, light settings): 10 s on 16 vCPUs (AMD EPYC).", "r²SCAN+rVV10 single point with band energies (4 atoms, 392 k-points, bands at 152 k-points, spin-polarised): 20 s on 16 vCPUs (AMD EPYC).", "r²SCAN+rVV10 single point with band energies, 3 runs (4 atoms, spin-polarised): from 9 s (108 k-points, bands at 17 k-points) to 33 s (392 k-points, bands at 50 k-points) on 4 vCPUs (AMD EPYC), summing to 59 s.", "r²SCAN+rVV10+SOC single point with band energies (4 atoms, 108 k-points, bands at 17 k-points): 22 s on 4 vCPUs (AMD EPYC).", "r²SCAN+rVV10+SOC single point with band energies (4 atoms, 108 k-points, with a search for the band edges over many further k-points): 10 s on 16 vCPUs (AMD EPYC).", "Together these used 58 vCPU-minutes."]}}